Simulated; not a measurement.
{"formula": "EuCO2Cl", "space_group": "C2/m", "property": "refractive index and optical absorption", "method": {"name": "r²SCAN by independent particles, moved to HSE06's gap, without excitons, local fields, phonons or spin–orbit coupling", "program": "dft", "known_error": "Our tests don't cover a spectrum that fails its checks."}, "notes": ["Coordinates of k are in the reciprocal axes of the conventional cell.", "The remaining notes are on the crystal's structure and ground state.", "r²SCAN can make the volume of a compound of divalent Eu 5% too small.", "r²SCAN puts europium's filled 4f states too high, so the real gap may be much wider than r²SCAN's.", "r²SCAN can choose the wrong magnetic order, or give one to a crystal that really has none."], "caution": "Some of these results are doubtful; see the notes after them.", "structure": {"cell": {"a": 5.947, "b": 5.815, "c": 9.023, "beta": 95.07}, "sites": [["Eu", "4i", 0.1981, 0, 0.2716], ["C", "4g", 0, 0.3706, 0], ["O", "8j", 0.0555, 0.2688, 0.8841], ["Cl", "4i", 0.2643, 0, 0.6073]], "relaxed_in": "r²SCAN", "starting_structure": "a calculated one, made by putting other elements into a structure from the Materials Project or the Crystallography Open Database and relaxing it with the learned potential PET-OMat"}, "values": {"refractive_index_at_589_nm": null, "onset_of_direct_absorption_at_1_per_μm_eV": null}, "ground_state": {"method": "r²SCAN", "program": "dft", "energy_above_hull_meV_per_atom": 48, "magnetic_order": "ferromagnetic", "kind_of_order_is_decided_in_this_method": false}, "notes_on_the_results": {"notes": ["The unshifted direct gap is under 0.15 eV. The dipoles grow as one over that gap, and a shift doesn't shrink them, so the absorption near the edge can be far too high. So none of the figures in these notes is given as a value.", "Optical spectrum by independent particles, in the DFT code with r²SCAN, without excitons, local fields, phonons or spin–orbit coupling. Every transition is moved up by 0.96 eV, which makes the least direct gap 1.10 eV, as in HSE06. That is also its band gap, to within 0.02 eV.", "The transition across r²SCAN's least direct gap, at a point near k = (0.01, 0.17, −0.5), is weak: its Kane energy 2|p|²/m is 0.01 eV, as a mean over polarisations. No transition at that point up to 3.0 eV higher has a mean Kane energy of 1 eV. But absorption is strong just above that gap, from transitions at other k-points, so this one doesn't describe the edge, which is given no Kane energy.", "Averaged over polarisations, absorption reaches 1 per μm (10⁴ cm⁻¹) at 1.10 eV, which is 0.01 eV above the band gap of 1.09 eV, and 10 per μm at 1.12 eV. At 589 nm (2.10 eV) there is none.", "The polarisations' onsets lie close together: their spread, from where one reaches 1 per μm to where all do, is 0.02 eV.", "Up to 8 eV, the mean ε₂, smoothed by 0.1 eV, has peaks of 15 at 1.3 eV and 1.3 at 4.9 eV.", "With the ions held, the mean permittivity is 6.49 in the static limit, for a long-wave index of 2.55 and a birefringence of 0.554. At 589 nm the mean refractive index is 1.22 (1.10 along c, 1.13 along b and 1.40 perpendicular to the bc plane), with a birefringence of 0.304. That photon's energy lies above the direct gap, so the index there is the real part of a complex one, and can change fast with the wavelength. The mean index rises by 1.1224 from 656 to 486 nm, for an Abbe number of 0.2, which doesn't count, since the crystal absorbs at or near those wavelengths.", "Sunlight (AM1.5G) offers 44.4 mA/cm² above the band gap of 1.09 eV, of which a film 500 nm thick on a mirror, with no reflection at its front, absorbs 27.6. With only the radiative loss of a perfect absorber with that gap, the film's efficiency would be 20.0%.", "The shift exceeds the gap that it corrects, so the strength of the absorption near the edge is uncertain. In a magnet one shift for all transitions is crude, and those within an ion's own shell, which colour many such crystals, are missing. Local fields, which are strong in a molecule or a molecular ion, would lower the index most along its bonds, and can halve the birefringence. r²SCAN misplaces the f levels of Eu, so the transitions from or to them are unreliable.", "The remaining notes are on the crystal's structure and ground state.", "Going by its formulas, the lowest mixture of competing phases holds more trivalent Eu than the crystal does. r²SCAN binds that ion too weakly, and so puts the crystal too low against that mixture.", "The magnetic order is undecided, since the lowest states are too close to rank with confidence."]}, "run_times": {"this_property": ["HSE06 single point with band energies (10 atoms, 48 k-points, bands at 7 k-points, spin-polarised): 26 s on 16 vCPUs (Intel Xeon).", "r²SCAN single point with independent-particle optics (10 atoms, 256 k-points, 128-point k-mesh for the optics, 104 bands, k·p interpolation between the k-points, spin-polarised): 28 s on 16 vCPUs (Intel Xeon).", "r²SCAN single point with independent-particle optics (10 atoms, 256 k-points, 1 k-point for the optics, 37 empty bands, spin-polarised): 27 s on 16 vCPUs (Intel Xeon).", "Together these used 22 vCPU-minutes."]}}